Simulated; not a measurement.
{"formula": "LiIn2NpCl6", "space_group": "C2/m", "property": "effective masses", "method": {"name": "r²SCAN+rVV10 without spin–orbit coupling or phonons, as the bare bands' conductivity masses, averaged over each edge's carriers at 300 K", "program": "The DFT code and BoltzTraP2 26.3.1"}, "notes": ["A carrier's mass is the harmonic mean over directions.", "The distance to the next band is the least at one k-point, among the states within 0.1 eV of the edge.", "A density-of-states mass is that of one band with both spins which would hold as many carriers.", "The moments are held in their order, which a real crystal may have lost at 300 K. Another order, even of nearly the same energy, can halve or double a heavy mass.", "Values are capped at 50 mₑ. A heavier mass is only rough, and the interpolation's noise can make it far too light.", "In reality an actinide's 5f bands are much changed by spin–orbit coupling and by correlation, which are left out, so the figures for any edge that is made of them are only a rough guide.", "Coordinates of k are in the reciprocal axes of the conventional cell.", "The remaining notes are on the crystal's structure and ground state.", "A partly filled 5f shell has several states in r²SCAN, and a calculation can end in one that is up to 0.1 eV per atom above the lowest, with another gap and another ranking of the magnetic orders.", "The ground state's moments on neptunium are the spins alone, without the orbital moments that spin–orbit coupling brings. The real moments on neptunium, and their order, may be quite different, or they may vanish.", "r²SCAN puts the filled 5f levels of neptunium too high and the empty ones too low, so the real gap may be much wider than r²SCAN's, as it was by 1.5 to 2 eV in our tests of three dioxides.", "With spin–orbit coupling a gap in r²SCAN+rVV10 is usually too narrow, so it needn't be nearer the real one than the gap without.", "r²SCAN+rVV10 can choose the wrong magnetic order, or give one to a crystal that really has none."], "caution": "Some of these results are doubtful; see the notes after them.", "structure": {"cell": {"a": 12.348, "b": 7.167, "c": 7.509, "beta": 124.97}, "sites": [["Li", "2a", 0, 0, 0], ["In", "4i", 0.264, 0, 0.7886], ["Np", "2d", 0, 0.5, 0.5], ["Cl", "4i", 0.2373, 0, 0.3207], ["Cl", "8j", 0.0535, 0.2457, 0.813]], "relaxed_in": "r²SCAN+rVV10", "starting_structure": "a calculated one from the Alexandria database"}, "values": {"electron_mass_mₑ": 2.0, "electron_masses_by_direction_mₑ": {"at 13° from a": 1.1, "along b": 2.3, "at 13° from the normal to the ab plane": 6.1}, "electron_density_of_states_mass_mₑ": 1.7, "effective_density_of_conduction_states_at_300_K_per_cm3": 5.4e+19, "conduction_bottom_at": "zone-boundary point k = (1, 0, 0)", "distance_to_the_next_conduction_band_of_its_spin_eV": 0.02, "distance_to_the_conduction_bottom_of_the_other_spin_eV": 0.05, "hole_mass_mₑ": 43, "hole_masses_by_direction_mₑ": {"at 19° from the normal to the bc plane": 29, "along b": "over 50", "at 19° from c": "over 50"}, "hole_density_of_states_mass_mₑ": 12, "effective_density_of_valence_states_at_300_K_per_cm3": 1e+21, "valence_top_at": "Γ", "distance_to_the_next_valence_band_of_its_spin_eV": 0.1, "distance_to_the_valence_top_of_the_other_spin_eV": 1.54}, "ground_state": {"method": "r²SCAN+rVV10", "program": "dft", "energy_above_hull_meV_per_atom": 63, "magnetic_order": "ferromagnetic", "kind_of_order_is_decided_in_this_method": false}, "notes_on_the_results": {"notes": ["Holes, whose edge lies at Γ: 29.4 mₑ at 19° from the normal to the bc plane, 55 along b and 57 at 19° from c, with a harmonic mean of 43.0. Their density-of-states mass, that of one band with both spins which would hold as many carriers as all their valleys do, is 11.8 mₑ. At the edge's own wavevector, the next band of its spin lies 0.17 eV lower. Among the states within 0.1 eV of the edge, that vertical distance falls to about 0.10 eV. The other spin's edge lies about 1.54 eV lower.", "The gap of these bands, 1.66 eV, is well under HSE06's, 2.89, so their edges may be other states than the real ones, or have other shapes.", "The remaining notes are on the crystal's structure and ground state.", "The magnetic order is undecided, since the lowest states are too close to rank with confidence.", "The magnetic order is in doubt, since the runs that ranked the orders may have filled the orbitals differently."], "on_the_method": {"known_error": "We have no test on magnets or on bands as narrow as its holes', whose masses depend strongly on the functional, and whose real carriers often hop as small polarons."}}, "run_times": {"this_property": ["r²SCAN+rVV10 single point with band energies, 7 runs (10 atoms, 5×5×5 k-mesh, spin-polarised): from 53 s (bands at 177 k-points) to 3.2 min (bands at 241 k-points) on 16 vCPUs, summing to 15 min.", "BoltzTraP2, band interpolation and Boltzmann transport (10 atoms, 9 bands, 475 irreducible k-points): 21 s on 4 vCPUs (AMD EPYC).", "Together these used 4.0 vCPU-hours."]}}